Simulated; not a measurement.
{"material": "amorphous Ge₂₆Se₆₉Te₅", "nominal_atomic_percent": {"Ge": 26.0, "Se": 69.0, "Te": 5.0}, "how_its_cells_were_made": "A learned potential (a NEP) cooled 6 melts of about 100 atoms (starting temperature 1200 K) at 0.7 K/ps, under 0.3 GPa, and another, PET-MAD, annealed them. VASP, in r²SCAN+rVV10 without spin, then relaxed each glass's atoms and volume at 0 K. The melts were cooled under a load, which was chosen to bring six trial glasses near their measured densities. So fast a quench leaves more disorder than a real glass has, and the composition may really crystallise or unmix.", "cell": "Number 3 of 6. One cell's values scatter about the glass's.", "atoms_in_the_cell": {"Ge": 26, "Se": 69, "Te": 5}, "structure": {"method": "A learned potential's quench, last relaxed in r²SCAN+rVV10 by our DFT code.", "cubic_cell_side_angstrom": 14.728, "positions_angstrom": {"Ge": [[3.04, 6.61, 8.33], [0.18, 2.16, 1.26], [7.81, 6.9, 0.55], [13.61, 13.66, 7.69], [2.19, 11.74, 14.58], [7.65, 3.93, 2.24], [8.44, 6.65, 4.12], [4.38, 13.39, 8.06], [14.54, 0.79, 4.78], [0.13, 10.24, 2.43], [11.33, 0.03, 9.52], [10.99, 7.57, 13.6], [0.76, 2.44, 12.92], [1.28, 7.38, 10.65], [10.68, 11.65, 11.5], [12.95, 8.88, 11.05], [6.38, 11.85, 6.29], [13.49, 5.48, 12.12], [1.03, 6.96, 3.71], [9.25, 2.7, 8.66], [8.76, 9.38, 6.32], [3.68, 12.53, 11.49], [4.41, 1.27, 12.42], [8.83, 6.08, 7.53], [14.16, 4.27, 3.92], [13.85, 11.91, 4.77]], "Se": [[14.65, 11.55, 0.49], [4.58, 4.88, 7.86], [7.08, 6.0, 5.94], [0.89, 14.55, 6.66], [6.09, 2.79, 11.75], [9.87, 8.06, 0.88], [7.64, 1.58, 2.61], [13.91, 2.86, 5.77], [0.84, 8.13, 1.64], [5.17, 13.9, 0.59], [13.62, 6.48, 4.66], [8.28, 12.71, 5.14], [9.23, 8.25, 8.36], [1.66, 4.72, 3.16], [9.61, 8.15, 11.72], [9.0, 10.28, 12.56], [2.95, 9.69, 13.63], [12.78, 9.11, 13.41], [12.25, 12.81, 12.89], [3.35, 4.66, 5.77], [5.46, 4.67, 2.91], [1.88, 13.27, 12.8], [6.3, 7.95, 13.81], [5.49, 14.08, 11.51], [0.83, 6.45, 12.79], [10.93, 2.27, 10.26], [3.6, 7.79, 10.34], [13.9, 3.28, 11.36], [12.98, 3.26, 2.11], [12.51, 6.65, 10.28], [2.39, 1.84, 11.28], [4.13, 1.21, 0.09], [4.51, 2.52, 3.04], [3.7, 2.36, 5.34], [2.77, 8.56, 6.92], [3.48, 12.66, 1.64], [6.75, 7.44, 2.61], [7.95, 0.78, 8.5], [9.56, 13.35, 10.29], [13.6, 11.37, 7.05], [4.77, 10.7, 12.55], [14.31, 0.76, 14.18], [3.02, 7.9, 4.71], [8.15, 4.71, 9.34], [4.25, 12.76, 5.76], [10.89, 5.17, 6.75], [13.56, 14.03, 10.04], [9.94, 3.06, 6.42], [6.42, 9.49, 5.99], [12.71, 10.28, 3.45], [11.8, 5.34, 13.77], [2.66, 12.36, 9.33], [7.86, 4.6, 14.69], [1.38, 1.01, 2.98], [12.85, 13.98, 4.05], [10.42, 1.48, 0.1], [0.86, 5.86, 8.87], [9.94, 1.37, 2.53], [9.68, 11.56, 6.64], [6.48, 12.44, 8.59], [4.23, 1.02, 8.37], [1.51, 3.73, 0.04], [0.38, 9.54, 10.4], [1.35, 11.36, 4.12], [11.54, 14.66, 7.14], [9.62, 4.8, 3.29], [8.66, 12.8, 14.36], [11.71, 10.43, 9.78], [9.99, 8.36, 4.57]], "Te": [[11.02, 12.56, 0.38], [6.14, 1.7, 6.84], [4.65, 4.93, 11.46], [6.87, 6.54, 11.76], [8.4, 0.66, 13.76]]}}, "density": {"method": "The volume that VASP's r²SCAN+rVV10 gave after the learned potential's quench.", "known_error": "It was about 4% under the measured density in 32 chalcogenide glasses and films.", "g_per_cm3": 4.15}, "thermal_conductivity": {"method": "Calculated by the harmonic theory of Allen and Feldman, in r²SCAN+rVV10 without spin, by our plane-wave PAW DFT code. That relaxed the cell's atoms again at its volume, to 0.003 eV/Å, and found its force constants by perturbation theory, at 300 eV and Γ. They were interpolated to 4×4×4 wavevectors, with the long-ranged forces of the Born charges. A mode's diffusivity sums its couplings to the others by the heat flux, and we gave that sum's delta function a Gaussian's standard deviation of 0.39 meV, which is four spacings of the lower half of the modes. The modes have Bose–Einstein statistics, and the structure is frozen at every temperature. Anharmonicity, the long free paths of sound waves, any electrons' heat and a film's interfaces are left out.", "known_error": "It usually reads low, and it failed its check on changes. For about 35 chalcogenide glasses and films at room temperature, it gave a median of about 0.75 of the measured value, and 0.6 to 1.15 for eight in ten. Most bulk selenides read about 0.7, as did Ge₂Sb₂Te₅, the best-measured film, while one laboratory's films and two Te-rich glasses mostly read high. It followed the changes among bulk Ge–Ga–Se glasses, but among like tellurides it did worse than assuming none. Other temperatures are unchecked, and many such glasses soften or crystallise below 600 K.", "at_300_k_w_per_m_k": 0.137, "along_x_y_and_z_at_300_k_w_per_m_k": [0.112, 0.161, 0.138], "by_temperature_w_per_m_k": {"100 K": 0.12, "150 K": 0.129, "200 K": 0.134, "250 K": 0.136, "300 K": 0.137, "400 K": 0.139, "500 K": 0.139, "600 K": 0.14}}, "dielectric_response": {"method": "Perturbation theory in r²SCAN+rVV10 by our DFT code, on one shifted k-point, with the ions' part from the harmonic modes at Γ. One soft mode can dominate that part in a cell.", "known_error": "These weren't checked against measurements, and defect levels in a quenched cell's gap can inflate them. In 99 chalcogenide cells the electronic constant was a median 6% above that of a method in VASP, and the static one 9%.", "electronic_dielectric_constant": 6.07, "static_dielectric_constant": 7.94, "mean_born_charges_e": {"Ge": 2.33, "Se": -0.94, "Te": 0.82}}, "run_times": ["r²SCAN+rVV10 relaxation, perturbation theory with a field and Allen–Feldman sums in our DFT code (100 atoms): 1,239 s on 16 vCPUs (AMD EPYC)."]}